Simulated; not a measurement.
{"material": "amorphous SiO₂/largely crystalline HfO₂ with an oxide layer of 75% Ta and 25% Pr", "family": "dipole layers between amorphous silica and largely crystalline hafnia", "design": {"dopant": "Pr", "codopant": "Ta", "share": 75}, "added_cations_1e14_per_cm2": {"Pr": 1.81, "Ta": 5.44}, "method": "Learned potentials made this structure. NEP89 quenched the two films, and PET-MAD relaxed them, and then, with every mass set to 25 u, melted the middle of the stack at 5000 K, held it at 3200 K for 4.5 ps, cooled it to 1400 K in 9 ps and then to 100 K, and relaxed it. r²SCAN in our DFT code at 500 eV (PAW, Γ point, dipole correction) then relaxed it for up to 12 steps, towards 0.12 eV/Å. Atoms tagged 0 stayed where the potentials put them, and those tagged 2 moved as one body. The undoped stacks' and crystalline oxides' values were calculated beforehand in our DFT code, with the same PAW files. A threshold shift is the vacuum step of a blank, which is the same stack with a layer of HfO₂, less this stack's. The learned potential is poor for open 4f shells, so it melted La in place of Pr, and only the DFT relaxation tells the two apart. There Pr is trivalent, with its 4f electrons held in the core, so their levels are left out of the gap.", "check_against_measurements": "This method missed its check: for six elements, differences between mean shifts were 0.32 V off, where 0.25 was allowed and predicting no change gives 0.44. That supports a large change's direction, and not its size. The other quantities are unchecked. No measured shift was compared for Pr.", "limits": "There is no silicon channel, gate metal or fixed charge, and the layer was put at the interface by hand. The potentials have no explicit long-range electrostatics. PET-MAD's energies favour large dipoles more than r²SCAN's do, so it probably exaggerates differences between layers. The slab's free faces can set its gap. The melt's height is fixed by an assumed volume for each oxide, which the added thickness mostly repeats.", "note": "This is one small glass. Its step scatters from glass to glass by 0.6 to 1.2 V, depending on the layer, so only the mean of many is a prediction. A state's shares are as our DFT code divides it among the atoms, and another division would give other shares.", "caution": "Some of these results are doubtful; see the notes after them.", "zero_of_the_shifts": "The blank only adds HfO₂ to HfO₂, which should shift nothing, yet its vacuum step lies 0.26 ± 0.05 V from that of the stack with no layer, for an unknown cause. So the zero of these shifts is unsure by about that much, and those from the blank were mostly more negative than the measured ones. This layer's mean shift is negative from the blank and positive from the stack with no layer, so the calculation doesn't show which way it moves a threshold.", "threshold_shift_of_all_cells_V": {"mean": -0.26, "standard_error": 0.074, "cells": 127, "mean_from_the_stack_with_no_layer": 0.009}, "r2SCAN": {"vacuum_step_hafnia_less_silica_eV": -0.763, "slab_gap_eV": 4.096, "highest_filled_state_shares": {"Si": 0.0, "O": 0.95, "Hf": 0.05, "Ta": 0.0, "Pr": 0.0}, "lowest_empty_state_shares": {"Si": 0.0, "O": 0.35, "Hf": 0.18, "Ta": 0.45, "Pr": 0.01}, "threshold_shift_V": -1.258, "largest_force_left_eV_per_angstrom": 0.093, "dopants": {"Pr": {"effective_coordination_number": 5.4, "oxygen_bond_angstrom": 2.411, "share_of_its_oxygens_on_Si": 0.3, "share_of_its_oxygens_on_Hf": 0.2}, "Ta": {"effective_coordination_number": 4.6, "oxygen_bond_angstrom": 1.915, "share_of_its_oxygens_on_Si": 0.11, "share_of_its_oxygens_on_Hf": 0.63}}, "Si_O_Si_bridges": 45, "oxygens_on_one_Si": 6, "O_O_bonds": 0}, "structure_from_the_learned_potentials": {"cell_angstrom": [10.5, 10.5, 30.0], "elements": "Si O O Si O O Si O O O O O O O O O O O Si Si O Si O O O O Si Si O O Si O O Si Si O Si O Si Si O O O O Si Si O O O O O O O Si Si O O O Si Si Si O O Si O O O Si O O O Si O Hf Hf O Hf O O O Hf O O Hf O O O O O O Hf Hf Hf O O O O Hf O Hf Hf O O Hf Hf O O Hf O Hf Hf O Hf O Hf O Hf O O O O O Hf O O Hf O O O Hf O O O O O O O O O O O Hf O Hf O O O Ta O O Ta O O Ta Ta Ta O O O O O O Pr O O O Ta O O Pr", "tags": "11011001011100100110111101100100010001010000011110010010001101101000101011122212211221222112121122221112122112222112111122112212112121122122111211111111111111111111111111", "positions_angstrom": [[3.541, 9.565, 11.617], [3.323, 6.559, 10.07], [6.627, 9.704, 5.587], [9.557, 2.444, 12.448], [9.208, 6.037, 11.775], [6.718, 4.893, 7.781], [4.509, 2.993, 8.494], [5.899, 2.899, 9.323], [7.6, 8.615, 7.879], [10.456, 1.039, 12.396], [6.695, 7.054, 11.96], [6.621, 9.183, 10.434], [5.556, 5.339, 5.444], [1.045, 4.351, 6.105], [3.979, 9.817, 10.077], [8.348, 3.036, 8.444], [1.243, 9.675, 5.718], [7.312, 4.741, 10.423], [0.158, 6.175, 11.056], [0.204, 8.68, 6.494], [2.646, 8.256, 11.87], [6.421, 8.7, 11.97], [2.659, 0.345, 12.14], [0.346, 7.623, 10.358], [4.457, 6.346, 7.563], [4.615, 2.581, 13.166], [2.898, 6.662, 11.657], [7.862, 9.688, 6.664], [9.864, 2.401, 6.407], [0.417, 4.944, 10.041], [4.021, 10.445, 8.604], [7.293, 3.114, 5.996], [2.915, 6.08, 5.471], [0.484, 3.33, 10.006], [3.371, 5.82, 8.626], [4.822, 3.277, 6.915], [7.117, 3.914, 9.025], [7.38, 9.387, 13.053], [1.555, 5.878, 6.36], [7.755, 6.177, 11.044], [3.652, 4.265, 9.044], [3.831, 10.454, 5.483], [1.917, 5.953, 7.941], [3.85, 1.557, 8.693], [6.113, 4.17, 6.442], [1.271, 0.876, 11.447], [8.03, 7.071, 9.734], [5.738, 1.42, 18.329], [4.915, 9.151, 12.422], [1.891, 1.73, 6.336], [5.171, 9.845, 7.622], [1.591, 2.414, 10.871], [8.015, 0.734, 7.152], [0.844, 2.901, 6.841], [7.619, 9.252, 14.677], [9.223, 9.119, 5.986], [2.683, 10.059, 7.768], [0.941, 3.118, 8.454], [0.103, 9.075, 9.68], [7.798, 8.638, 9.462], [2.395, 0.167, 6.281], [1.427, 5.99, 12.062], [10.395, 3.374, 13.511], [8.362, 2.306, 6.973], [0.995, 10.287, 10.272], [4.749, 7.971, 5.564], [0.517, 7.113, 6.103], [4.431, 6.442, 5.949], [9.069, 9.517, 9.926], [0.293, 8.938, 8.102], [9.633, 2.916, 10.858], [5.069, 9.499, 6.023], [0.287, 0.561, 17.475], [4.024, 0.438, 18.784], [6.495, 2.08, 20.279], [3.779, 9.129, 22.737], [4.897, 7.381, 23.026], [6.262, 0.378, 24.498], [2.52, 7.516, 20.166], [3.778, 5.635, 22.737], [4.894, 0.38, 23.023], [8.675, 4.584, 17.134], [2.53, 5.642, 18.569], [7.56, 9.124, 24.126], [3.779, 2.132, 22.735], [10.472, 7.345, 20.912], [9.03, 5.627, 22.737], [6.306, 2.124, 22.539], [8.704, 0.374, 24.548], [3.622, 7.306, 17.034], [6.293, 5.382, 20.48], [2.312, 9.128, 24.13], [1.325, 5.461, 20.41], [3.455, 3.882, 24.549], [10.265, 4.187, 20.939], [8.016, 2.231, 18.547], [8.704, 3.872, 24.547], [4.894, 3.883, 23.023], [8.709, 7.376, 24.554], [7.557, 2.123, 24.124], [9.329, 0.61, 19.128], [0.8, 4.504, 16.294], [6.802, 10.444, 15.445], [2.309, 2.13, 24.125], [1.197, 9.076, 20.491], [1.013, 3.88, 24.499], [9.031, 9.124, 22.737], [10.265, 9.216, 16.591], [3.562, 10.45, 16.931], [10.148, 7.376, 23.029], [10.144, 3.875, 23.024], [1.06, 9.119, 22.546], [7.559, 5.625, 24.126], [10.42, 9.043, 18.873], [9.269, 7.272, 19.177], [3.461, 7.382, 24.556], [1.551, 2.027, 20.305], [7.671, 0.412, 20.402], [2.534, 1.8, 18.412], [5.104, 0.503, 20.798], [6.308, 9.122, 22.542], [6.267, 7.376, 24.5], [9.688, 3.789, 15.452], [6.11, 4.789, 13.841], [6.263, 3.879, 24.498], [2.309, 5.631, 24.129], [3.003, 5.421, 15.29], [1.056, 2.124, 22.541], [2.517, 0.079, 20.232], [9.101, 4.012, 19.204], [6.307, 5.626, 22.541], [7.07, 7.767, 15.092], [1.057, 5.624, 22.544], [5.184, 3.741, 20.873], [10.416, 2.358, 19.228], [3.455, 0.382, 24.548], [9.028, 2.123, 22.734], [5.301, 7.332, 20.896], [1.018, 7.375, 24.504], [1.013, 0.38, 24.499], [7.917, 5.782, 19.348], [6.268, 9.215, 20.484], [2.338, 3.778, 20.558], [10.145, 0.374, 23.024], [6.147, 5.746, 16.407], [5.154, 5.753, 18.884], [10.496, 0.318, 20.867], [7.892, 6.154, 16.217], [9.182, 9.333, 14.967], [4.826, 8.976, 18.964], [3.986, 7.152, 18.866], [6.208, 2.536, 15.617], [8.31, 10.324, 17.532], [1.932, 5.956, 16.784], [7.262, 1.306, 16.788], [1.969, 0.894, 16.531], [7.65, 3.708, 20.592], [3.859, 5.933, 12.684], [1.324, 9.952, 15.537], [7.99, 2.443, 12.94], [8.774, 2.072, 15.955], [7.863, 8.32, 20.0], [2.608, 3.755, 13.657], [2.124, 2.255, 15.291], [10.496, 5.597, 18.862], [8.727, 5.371, 14.725], [6.27, 3.015, 13.807], [0.892, 7.446, 16.57], [8.834, 7.542, 17.196], [4.889, 6.718, 14.743]]}, "structure_after_r2SCAN": {"cell_angstrom": [10.5, 10.5, 30.0], "elements": "Si O O Si O O Si O O O O O O O O O O O Si Si O Si O O O O Si Si O O Si O O Si Si O Si O Si Si O O O O Si Si O O O O O O O Si Si O O O Si Si Si O O Si O O O Si O O O Si O Hf Hf O Hf O O O Hf O O Hf O O O O O O Hf Hf Hf O O O O Hf O Hf Hf O O Hf Hf O O Hf O Hf Hf O Hf O Hf O Hf O O O O O Hf O O Hf O O O Hf O O O O O O O O O O O Hf O Hf O O O Ta O O Ta O O Ta Ta Ta O O O O O O Pr O O O Ta O O Pr", "tags": "11011001011100100110111101100100010001010000011110010010001101101000101011122212211221222112121122221112122112222112111122112212112121122122111211111111111111111111111111", "positions_angstrom": [[3.803, 9.567, 11.639], [3.362, 6.59, 10.043], [6.627, 9.704, 5.587], [9.855, 2.316, 12.325], [9.357, 5.988, 11.721], [6.718, 4.893, 7.781], [4.509, 2.993, 8.494], [5.893, 2.913, 9.33], [7.6, 8.615, 7.879], [10.695, 0.899, 12.332], [6.857, 7.076, 11.946], [6.733, 9.17, 10.359], [5.556, 5.339, 5.444], [1.045, 4.351, 6.105], [4.11, 9.791, 10.061], [8.348, 3.036, 8.444], [1.243, 9.675, 5.718], [7.386, 4.73, 10.413], [0.354, 6.144, 11.119], [0.204, 8.68, 6.494], [2.95, 8.248, 11.942], [6.674, 8.741, 11.908], [2.901, 0.334, 12.123], [0.51, 7.559, 10.341], [4.457, 6.346, 7.563], [4.99, 2.573, 13.04], [3.083, 6.663, 11.658], [7.862, 9.688, 6.664], [9.864, 2.401, 6.407], [0.716, 4.868, 10.196], [4.021, 10.445, 8.604], [7.293, 3.114, 5.996], [2.915, 6.08, 5.471], [0.688, 3.271, 10.026], [3.371, 5.82, 8.626], [4.822, 3.277, 6.915], [7.117, 3.914, 9.025], [7.814, 9.37, 12.828], [1.555, 5.878, 6.36], [7.894, 6.147, 11.028], [3.652, 4.265, 9.044], [3.831, 10.454, 5.483], [1.917, 5.953, 7.941], [3.85, 1.557, 8.693], [6.113, 4.17, 6.442], [1.514, 0.787, 11.399], [8.154, 7.036, 9.706], [6.567, 1.334, 18.019], [5.213, 9.244, 12.433], [1.891, 1.73, 6.336], [5.171, 9.845, 7.622], [1.814, 2.32, 10.808], [8.015, 0.734, 7.152], [0.844, 2.901, 6.841], [8.24, 9.195, 14.411], [9.223, 9.119, 5.986], [2.683, 10.059, 7.768], [0.941, 3.118, 8.454], [0.23, 9.016, 9.697], [7.926, 8.604, 9.435], [2.395, 0.167, 6.281], [1.609, 6.074, 12.16], [10.811, 3.306, 13.215], [8.362, 2.306, 6.973], [1.204, 10.181, 10.249], [4.749, 7.971, 5.564], [0.517, 7.113, 6.103], [4.431, 6.442, 5.949], [9.198, 9.454, 9.958], [0.293, 8.938, 8.102], [9.821, 2.769, 10.741], [5.069, 9.499, 6.023], [1.053, 0.45, 17.04], [4.891, 0.287, 18.422], [7.385, 1.961, 19.937], [4.725, 8.986, 22.36], [5.843, 7.237, 22.649], [7.208, 0.234, 24.121], [3.447, 7.416, 19.796], [4.724, 5.491, 22.36], [5.84, 0.236, 22.646], [9.365, 4.578, 16.848], [3.494, 5.458, 18.28], [8.506, 8.98, 23.749], [4.725, 1.988, 22.358], [11.41, 7.186, 20.511], [9.976, 5.483, 22.36], [7.252, 1.98, 22.162], [9.65, 0.23, 24.171], [4.336, 7.208, 16.72], [7.213, 5.26, 20.119], [3.258, 8.984, 23.753], [2.269, 5.304, 20.039], [4.401, 3.738, 24.172], [11.19, 4.084, 20.531], [8.871, 2.129, 18.215], [9.65, 3.729, 24.17], [5.84, 3.739, 22.646], [9.655, 7.232, 24.177], [8.503, 1.98, 23.747], [10.186, 0.475, 18.758], [1.499, 4.356, 15.807], [7.478, 10.4, 15.196], [3.255, 1.987, 23.748], [2.097, 8.944, 20.114], [1.959, 3.737, 24.122], [9.977, 8.98, 22.36], [11.002, 9.099, 16.188], [4.409, 10.284, 16.59], [11.094, 7.232, 22.652], [11.09, 3.732, 22.647], [2.006, 8.975, 22.169], [8.505, 5.481, 23.749], [11.334, 8.938, 18.471], [10.208, 7.158, 18.784], [4.407, 7.239, 24.179], [2.424, 1.878, 19.927], [8.564, 0.298, 20.053], [3.36, 1.615, 18.042], [6.013, 0.345, 20.436], [7.254, 8.978, 22.165], [7.213, 7.232, 24.123], [10.264, 3.779, 15.162], [6.661, 4.731, 13.55], [7.209, 3.735, 24.121], [3.255, 5.487, 23.752], [3.726, 5.221, 15.163], [2.002, 1.98, 22.164], [3.422, -0.069, 19.886], [9.983, 3.875, 18.841], [7.253, 5.482, 22.164], [7.659, 7.735, 14.858], [2.003, 5.481, 22.167], [6.101, 3.617, 20.498], [11.283, 2.218, 18.856], [4.401, 0.238, 24.171], [9.974, 1.979, 22.357], [6.244, 7.205, 20.542], [1.964, 7.231, 24.128], [1.959, 0.236, 24.122], [8.923, 5.686, 19.149], [7.199, 9.076, 20.107], [3.245, 3.606, 20.208], [11.091, 0.231, 22.647], [6.808, 5.644, 16.087], [6.126, 5.687, 18.508], [11.403, 0.181, 20.485], [8.521, 6.152, 15.91], [9.828, 9.221, 14.601], [5.758, 8.841, 18.573], [4.884, 7.035, 18.489], [6.811, 2.481, 15.451], [9.103, 10.24, 17.183], [2.594, 5.768, 16.602], [7.999, 1.236, 16.497], [2.773, 0.682, 16.176], [8.568, 3.573, 20.245], [4.12, 5.85, 12.536], [2.128, 9.714, 15.184], [8.319, 2.273, 12.819], [9.453, 2.026, 15.607], [8.832, 8.257, 19.598], [2.993, 3.756, 13.497], [2.823, 2.032, 14.962], [11.504, 5.451, 18.358], [9.322, 5.375, 14.426], [6.671, 2.944, 13.647], [1.62, 7.282, 16.272], [9.571, 7.484, 16.871], [5.473, 6.581, 14.469]]}, "notes_on_the_results": {"known_limit": "Where our DFT code holds a lanthanide's 4f shell in the core, it uses pslibrary's PAW files with an added f projector. That projector was set by agreement with VASP, so a repeat in VASP isn't wholly independent. "}, "run_times": ["melt and quench of 2 cells with the learned potential PET-MAD, 64 runs (170 atoms): 3,091 to 5,997 s each on 4 vCPUs (AMD EPYC, Intel Xeon).", "r²SCAN relaxation in our DFT code, 128 runs (170 atoms): 136 to 836 s each on 16 vCPUs (AMD EPYC, Intel Xeon).", "HSE06 single point in our DFT code, 4 runs (170 atoms): 491 to 578 s each on 16 vCPUs (AMD EPYC)."]}